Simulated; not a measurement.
{"formula": "C9H6CrO3", "space_group": "P2_1/m", "property": "point defect", "of": {"defect": "F on O's site", "site": ["O", "4f", 0.4275, 0.0631, 0.2759]}, "method": {"name": "HSE06 supercell at one k-point, with the atoms held where r²SCAN+rVV10 left them after a search in PBEsol, and corrected for its size", "program": "VASP 6.6.1, with our DFT code for the band gap and the permittivities, and pydefect 0.10.1 for the correction"}, "notes": ["Charges from +1 to −1 were calculated, in a supercell of 114 atoms whose images lie 9.4 Å apart. There, at one mean-value k-point, away from Γ, VASP relaxed eleven defect structures with PBEsol, and then, with r²SCAN+rVV10, the best at each charge that the defect held. A relaxation stops, often at its first step in the second functional, once it is predicted to gain under 4 meV more in the first or 8 meV in the second, and that gain is counted. One that runs out of steps may have up to 50 meV left. The size correction (after Kumagai and Oba) uses a static permittivity of 3.6 to 3.9 by axis. Of two sites it is on the one that is lowest at a charge of +1, by 0.00 eV in PBEsol. Its other charges were started only there, and on another site its levels may differ.", "Only the nearest neighbours are listed, so longer bonds may be left out.", "In such a compound of Cr, HSE06's gap may be too wide as well as too narrow, and the levels' depths err with it.", "The remaining notes are on the crystal's structure and ground state.", "In a crystal of molecules, the gap in r²SCAN+rVV10 was typically 35 to 45% narrower than by G₀W₀ in our tests."], "caution": "Some of these results are doubtful; see the notes after them.", "structure": {"cell": {"a": 5.878, "b": 10.782, "c": 6.422, "beta": 99.8}, "sites": [["Cr", "2e", 0.1669, 0.25, 0.4828], ["H", "4f", 0.1074, 0.0187, 0.7316], ["H", "4f", 0.2559, 0.6345, 0.3968], ["H", "4f", 0.4698, 0.1351, 0.8642], ["C", "2e", 0.944, 0.25, 0.2491], ["C", "4f", 0.099, 0.6843, 0.3358], ["C", "4f", 0.1053, 0.1192, 0.7369], ["C", "4f", 0.3115, 0.1851, 0.8108], ["C", "4f", 0.3252, 0.1347, 0.3592], ["O", "2e", 0.7957, 0.25, 0.1048], ["O", "4f", 0.4275, 0.0631, 0.2759]], "relaxed_in": "r²SCAN+rVV10", "starting_structure": "a measured one from the Crystallography Open Database"}, "values": {"host_band_gap_eV": 4.17, "stable_charges": [1, 0, -1], "transition_levels": [{"charges": "+1/0", "above_valence_band_eV": 1.69, "below_conduction_band_eV": 2.48}, {"charges": "0/-1", "above_valence_band_eV": 3.71, "below_conduction_band_eV": 0.47}]}, "ground_state": {"method": "r²SCAN+rVV10", "program": "our DFT code", "energy_above_hull_meV_per_atom": 354, "magnetic_order": "none"}, "notes_on_the_results": {"notes": ["VASP then ran HSE06 on three of the defect's structures and on the perfect cell, with the atoms held. Those are the states that were stable in r²SCAN or might become so, and the hybrid hasn't tested any other charge. The valence-band top is the perfect cell's highest level, moved by r²SCAN's step from its k-point to the true top, and the gap of 4.2 eV is HSE06's by our DFT code.", "As the Fermi level rises through the gap, the defect's charge goes from +1 to 0, then −1. (+1/0) lies 1.69 eV above the valence-band top and 2.48 eV below the conduction-band bottom. (0/−1) lies 3.71 eV above the valence-band top and 0.47 eV below the conduction-band bottom.", "Counting from the valence-band top, the study from r²SCAN+rVV10's energies, in the same gap, has (+1/0) at 1.55 eV; (0/−1) at 3.45 eV.", "At a charge of +1, it has 1 C at 1.27 Å, where O had 1 C at 1.16 Å. At a charge of 0, with one unpaired electron and 81% of the atoms' spin on one Cr and one C, it has 1 C at 1.34 Å, where O had 1 C at 1.16 Å, and lies 0.6 Å off the site. At a charge of −1, it has 1 C at 1.45 Å, where O had 1 C at 1.16 Å, and lies 0.8 Å off the site.", "At a charge of −1, HSE06 leaves a force of 0.8 eV/Å, net of any in the perfect cell, on an atom, so that state might gain up to some tenths of an eV by relaxing."], "on_the_method": {"known_error": "Twenty donors' levels were 0.13 eV from measured ones on average, but the eight deeper than 0.1 eV were 0.3 off and the worst 1.2."}}, "run_times": {"this_property": ["Our DFT code, r²SCAN single point, 2 runs (38 atoms): 7 s (36 k-points) and 11 s (108 k-points) on 16 vCPUs (AMD EPYC).", "Our DFT code, r²SCAN single point with band energies, 3 runs (38 atoms): from 8 s (36 k-points, bands at 38 k-points) to 16 s (36 k-points, bands at 87 k-points) on 16 vCPUs, summing to 35 s.", "Our DFT code, HSE06 single point with band energies (38 atoms, 20 k-points, bands at 2 k-points): 2.6 min on 16 vCPUs (Intel Xeon).", "Our DFT code, r²SCAN DFPT Γ-point phonons, permittivity and Born charges with their ground state (38 atoms, 36 k-points, further k-points of its own for the field's response): 2.1 min on 16 vCPUs (Intel Xeon).", "pydefect, finite-size charge corrections, 13 runs: 2 to 3 s each on 4 vCPUs, summing to 28 s.", "Its runs, timed or not, include those on the perfect crystal, and the semilocal search for the defect's structures."]}}